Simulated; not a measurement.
{"formula": "CoSi2", "space_group": "Fm-3m", "property": "relaxed structure and ground state", "method": {"name": "BLYP", "program": "dft", "in_general": "The crystal is relaxed with density functional theory in a plane-wave PAW code, using BLYP, a GGA functional, with spin. DFT starts from a learned potential's guess (PET-MAD or PET-OMat) where that lies near the starting structure, and from the starting structure too where the guess goes far. A few collinear magnetic orders are tried wherever a moment survives, and the relaxation keeps the starting symmetry unless such an order lowers it. All this is at 0 K, for perfectly ordered crystals, without zero-point energy, spin–orbit coupling, a Hubbard U or long-range dispersion forces."}, "values": {"volume_Å3_per_atom": 13.38, "density_g_per_cm3": 4.76, "formation_energy_eV_per_atom": -0.22, "band_gap_eV": 0.0, "magnetic_order": "none"}, "structure": {"cell": {"a": 5.435}, "sites": [["Co", "4a", 0, 0, 0], ["Si", "8c", 0.25, 0.25, 0.25]], "relaxed_in": "BLYP", "starting_structure": "a measured one from the Crystallography Open Database", "before_relaxation": {"space_group": "Fm-3m", "cell": {"a": 5.365}, "sites": [["Co", "4a", 0, 0, 0], ["Si", "8c", 0.25, 0.25, 0.25]]}}, "measured": ["Measured at an unlisted temperature: a = 5.365 Å (Comptes Rendus Hebdomadaires des Seances de l'Academie des Sciences 231, 626, 1950; COD 1008148). The relaxed volume is 4.0% larger."], "notes_on_the_results": {"notes": ["Relaxed CoSi₂: space group Fm-3m, 3 atoms in the primitive cell, 13.38 Å³ per atom, 4.76 g/cm³", "Neighbours: Co has 8 Si at 2.35 Å [cube]. Si has 4 Co at 2.35 Å and 6 Si at 2.72 Å. The shortest Co–Co distance is 3.84 Å.", "Formation energy: −0.220 eV per atom, from ferromagnetic hcp Co (space group P6_3/mmc) and Si (space group Fd-3m).", "Magnetism: no moments. No lower state came from starting with parallel spins.", "Band gap (BLYP): none, so it is a metal. The density of states at the Fermi level, averaged over about 0.1 eV, is 0.37 per eV per atom."]}, "run_times": {"this_calculation": ["BLYP single point, 4 runs (3 atoms): from 1 s (6×6×6 k-mesh, spin-polarised) to 2 s (9×9×9 k-mesh, spin-polarised, light settings) on 4 vCPUs (AMD EPYC), summing to 5 s.", "BLYP relaxation, 2 runs (3 atoms): 3 s (1,024 k-points, 5 steps) and 14 s (17×17×17 k-mesh, 4 steps) on 4 vCPUs.", "BLYP single point with band energies (3 atoms, 10×10×10 k-mesh, bands at 177 k-points): 2 s on 4 vCPUs (AMD EPYC).", "Together these used 96 vCPU-seconds."]}}